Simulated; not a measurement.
{"formula": "ScHf2NbCo8", "space_group": "R3m", "property": "magnetic moments under pressure", "method": {"name": "r²SCAN, from cells of slightly less and more volume with the shape and atoms relaxed, at 0 K", "program": "dft", "known_error": "In our tests of r²SCAN on three strongly magnetic metals, the net moment's fall with pressure was within 12% of the measured one in two of them, but three times too small in YFe₂, and in 29 crystals whose d ln m/d ln V was 1 or more, another meta-GGA found no magnetic order in half, and typically differed by a factor of two in the rest."}, "notes": ["The values leave out spin–orbit coupling.", "The remaining notes are on the crystal's structure and ground state.", "r²SCAN puts the magnetic metals Cr, Fe and Co too low in energy beside many of their compounds, so one that has been made can seem unstable, most of all where that element is among its competing phases.", "r²SCAN can give a metal moments that are too large, or that the real one lacks, and can choose the wrong order."], "values": {"log_moment_slope_with_log_volume": 1.65, "hydrostatic_bulk_modulus_GPa": 178}, "structure": {"cell": {"a": 4.849, "c": 23.739}, "sites": [["Sc", "3a", 0, 0, 0], ["Hf", "3a", 0, 0, 0.375], ["Hf", "3a", 0, 0, 0.5018], ["Nb", "3a", 0, 0, 0.876], ["Co", "3a", 0, 0, 0.1885], ["Co", "3a", 0, 0, 0.6885], ["Co", "9b", 0.1663, 0.8337, 0.7726], ["Co", "9b", 0.1674, 0.8326, 0.2709]], "relaxed_in": "r²SCAN", "starting_structure": "a calculated one, made by putting other elements into a structure from the Materials Project or the Crystallography Open Database and relaxing it with the learned potential PET-OMat"}, "ground_state": {"method": "r²SCAN", "program": "dft", "energy_above_hull_meV_per_atom": 43, "magnetic_order": "ferromagnetic"}, "notes_on_the_results": {"notes": ["With 2% less and more volume (steps of 0.02 in ln V), and the shape and atoms relaxed, in the same magnetic order, the pressure changes by +3.72 and −3.41 GPa, which is a bulk modulus of 178 GPa. Each 1% of volume changes a by 0.34% and c by 0.32%.", "The integral of the spin density's size, which is 1.16 μB per atom, changes by −3.32% when squeezed and by +3.28% when stretched, so d ln m/d ln V is 1.65. The net moment changes by −0.139 and +0.134 μB per formula unit."]}, "run_times": {"this_property": ["r²SCAN relaxation in a fixed cell, 7 runs (12 atoms, 500 k-points, spin-polarised): from 90 s (2 steps) to 7.3 min (5 steps) on 16 vCPUs, summing to 25 min."]}}